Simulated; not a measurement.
{"formula": "Li4BiRhO6", "space_group": "C2", "property": "band gap", "method": {"name": "HSE06, without phonons or spin–orbit coupling, but for the values that name the coupling", "program": "dft", "known_error": "In our tests on 13 compounds of Ru, Rh or Os without moments, to which it gave under 2.3 eV, HSE06's gap was always wider than the measured one, by 0.35 eV on average."}, "notes": ["The change that spin–orbit coupling makes to the gap is from HSE06 made self-consistent with it.", "Coordinates of k are in the reciprocal axes of the conventional cell."], "structure": {"cell": {"a": 5.289, "b": 9.312, "c": 5.121, "beta": 108.4}, "sites": [["Li", "2a", 0, 0, 0], ["Li", "2a", 0, 0.2966, 0], ["Li", "2a", 0, 0.6169, 0], ["Li", "2b", 0, 0.4689, 0.5], ["Bi", "2b", 0, 0.8036, 0.5], ["Rh", "2b", 0, 0.1349, 0.5], ["O", "4c", 0.2283, 0.9755, 0.7393], ["O", "4c", 0.2329, 0.2898, 0.7342], ["O", "4c", 0.245, 0.1391, 0.2631]], "relaxed_in": "r²SCAN", "starting_structure": "a calculated one from the Open Quantum Materials Database"}, "values": {"band_gap_eV": 2.23, "gap_type": "indirect", "valence_top_at": "zone-boundary point k = (0, 1, 0)", "conduction_bottom_at": "Γ", "least_direct_gap_eV": 2.48, "least_direct_gap_at": "Γ", "band_gap_with_spin_orbit_eV": 2.25, "least_direct_gap_with_spin_orbit_eV": 2.48}, "ground_state": {"method": "r²SCAN", "program": "dft", "energy_above_hull_meV_per_atom": 0, "band_gap_eV": 1.21, "band_gap_with_spin_orbit_eV": 1.22, "magnetic_order": "none"}, "run_times": {"this_property": ["HSE06 single point with band energies, 2 runs (12 atoms): 14 s (36 k-points, bands at 1 k-point) and 32 s (135 k-points, bands at 6 k-points) on 16 vCPUs (Intel Xeon).", "HSE06+SOC single point with band energies (12 atoms, 36 k-points, bands at 1 k-point): 57 s on 16 vCPUs (Intel Xeon).", "Together these used 27 vCPU-minutes."]}}